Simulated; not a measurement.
{"formula": "Tl2Cu2PuSe4", "space_group": "C2/m", "property": "band gap", "method": {"name": "HSE06, without phonons or spin–orbit coupling", "program": "dft", "known_error": "We have no test on such magnets, and in our tests on four magnetic dioxides of actinides HSE06 missed the measured gap by 0.3 eV on average."}, "notes": ["Whether the gap is direct is judged in the zone of the magnetic cell, which is twice as large as the crystal's primitive cell and folds its bands.", "Spin–orbit coupling, which is left out, may narrow or close this gap.", "In our tests on 202 insulators with thallium, it took 0.15 eV off the gap in the median, and up to 1.0.", "HSE06 with spin–orbit coupling isn't set up here for magnets.", "The remaining notes are on the crystal's structure and ground state.", "A partly filled 5f shell has several states in r²SCAN, and a calculation can end in one that is up to 0.1 eV per atom above the lowest, with another gap and another ranking of the magnetic orders.", "r²SCAN puts the filled 5f levels of plutonium too high and the empty ones too low, which can close a gap.", "r²SCAN+rVV10 can give a metal moments that are too large, or that the real one lacks, and can choose the wrong order."], "caution": "The crystal's structure or ground state is in some doubt; see the notes after the results.", "structure": {"cell": {"a": 14.594, "b": 4.007, "c": 7.919, "beta": 108.89}, "sites": [["Tl", "4i", 0.1371, 0, 0.5618], ["Cu", "4i", 0.3163, 0, 0.0085], ["Pu", "2a", 0, 0, 0], ["Se", "4i", 0.2019, 0, 0.1829], ["Se", "4i", 0.4757, 0, 0.2371]], "relaxed_in": "r²SCAN+rVV10", "starting_structure": "a calculated one from the Alexandria database"}, "values": {"band_gap_eV": 0.36, "gap_type": "indirect", "least_direct_gap_eV": 0.82, "band_gap_with_spin_orbit_eV": null}, "ground_state": {"method": "r²SCAN+rVV10", "program": "dft", "energy_above_hull_meV_per_atom": 0, "band_gap_eV": 0.0, "band_gap_with_spin_orbit_eV": 0.0, "magnetic_order": "antiferromagnetic", "kind_of_order_is_decided_in_this_method": false}, "notes_on_the_results": {"notes": ["The remaining notes are on the crystal's structure and ground state.", "The ground state's moments on plutonium are the spins alone, without the orbital moments that spin–orbit coupling brings. The real moments on plutonium, and their order, may be quite different, or they may vanish.", "The magnetic order is undecided, since the lowest states are too close to rank with confidence."]}, "run_times": {"this_property": ["HSE06 single point with band energies, 3 runs (18 atoms, 40 k-points, spin-polarised): from 27 min (bands at 5 k-points) to 42 min (bands at 6 k-points) on 32 vCPUs (AMD EPYC), summing to 1.7 h.", "PBEsol+U single point, 2 runs (18 atoms, 12 k-points, spin-polarised): 44 s to 8.0 min each on 4 vCPUs (AMD EPYC).", "PBEsol+U search for the lowest filling of the orbitals (18 atoms, 12 k-points, spin-polarised, light settings): 10 min on 4 vCPUs (AMD EPYC).", "Together these used 55 vCPU-hours."]}}